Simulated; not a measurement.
{"formula": "ErTl3", "space_group": "Pm-3m", "property": "Bader charges", "method": {"name": "r²SCAN, with Bader's analysis of the density", "program": "our DFT code", "known_error": "In our tests on ten compounds of lanthanides with 4f in the core, our DFT code's charge on the lanthanide was 0.03 to 0.08 e higher than VASP's, and no other element's differed by more."}, "notes": ["A Bader charge is not an oxidation state: in a salt it's usually smaller, and in an alloy it also counts how the atoms share the space.", "Our own script averages the atoms' charges, and gives any maximum of the density on a bond between two like atoms of a non-metal or metalloid to those atoms.", "Electrons between the atoms, as in an electride, count as an atom's unless the density has a maximum there.", "The values leave out spin–orbit coupling.", "The remaining notes are on the crystal's structure and ground state.", "Er is calculated as trivalent, with its 4f electrons held in the core, so their moment and levels are left out. Its PAW file is pslibrary's, regenerated with an added f projector that was set by agreement with VASP.", "The ground state's values with spin–orbit coupling are our DFT code's without it, plus the changes that VASP finds in r²SCAN, since our DFT code can't add it with our PAW files that hold 4f electrons in the core."], "caution": "The crystal's structure or ground state is in some doubt; see the notes after the results.", "structure": {"cell": {"a": 4.702}, "sites": [["Er", "1a", 0, 0, 0], ["Tl", "3c", 0, 0.5, 0.5]], "relaxed_in": "r²SCAN", "starting_structure": "a measured one from the Crystallography Open Database"}, "values": {"mean_charges_e": {"Er": 1.49, "Tl": -0.5}, "mean_basin_volumes_Å3": {"Er": 18.5, "Tl": 28.5}}, "ground_state": {"method": "r²SCAN", "program": "our DFT code", "energy_above_hull_meV_per_atom": 0, "magnetic_order_without_4f_moments": "none"}, "notes_on_the_results": {"notes": ["The remaining notes are on the crystal's structure and ground state.", "Learned potentials relaxed some other structures of this formula and put them higher, and DFT didn't calculate them, so one may still be lower."]}, "run_times": {"this_property": ["Our DFT code, r²SCAN single point with Bader charges (4 atoms, 2,048 k-points): 8 s on 4 vCPUs (AMD EPYC)."]}}